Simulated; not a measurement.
{"step": "CHCF2* → CCF2* + H*", "face": "Ir(111)", "about": "Part of a network of reactions for the thermal atomic layer deposition of Ir on itself. The slab was cut from the crystal at rev-vdW-DF2's lattice (a = 3.859 Å), and is 11.1 Å thick, with its lowest 67% of atoms held. In rev-vdW-DF2's tests of this slab with Cl, CO and an adatom, a finer k-mesh than the energies' moved an energy of adsorption by up to 0.02 eV (1.0%), a wider cell (where the site was the same) by 0.05 eV (2.3%), and more held layers by 0.06 eV (2.9%), where the percentages are of those energies' mean size.", "method": "Plane-wave PAW DFT in our DFT code. rev-vdW-DF2 made the structures and vibrations, from starts that learned potentials proposed, and r²SCAN+rVV10, optB88-vdW and RPBE are single points on those structures. optB88-vdW is close kin to rev-vdW-DF2, so their agreement shows little, and RPBE has no dispersion, so it binds large fragments too weakly. A star marks what is adsorbed. Each fragment is alone in its cell on a clean face, where a film that grows is crowded and rough. Energies are electronic, with no zero-point energy unless they say so. The slab is Ir96, with its lowest 64 atoms held, in a cell of 1.03 nm² by 27.5 Å, with a dipole correction. Its k-mesh is 2×2 shifted for structures and 3×3 shifted for energies, which are extrapolated from a Gaussian smearing of 0.2 eV. Each energy had a search for lower electronic states. rev-vdW-DF2's also tested for a magnet, and the other methods have spin only where it found one. Wavenumbers are with the slab held still, so by the reduced mass the stretch of a bond to one of its atoms is too low, by up to about half where that atom is much the lighter. Reactants and products are each at their lowest found, and apart, from runs that aren't among those timed here. Atoms count as bonded within 1.22 times the sum of their covalent radii plus 0.1 Å, and hollows of different stacking aren't told apart.", "search": "The learned potential PET-MAD began 18 scans and 40 guesses with the bonds half made, and refined the lowest, which it also tried at 24 other places. Another learned potential climbed from 32 copies of the lowest tops. DFT tried 3 of the lowest paths, and a lower one may exist. Moves between sites and conformers are taken to be faster than the step. One calculator jumped between all these structures, which is the likely cause of any warning on its trajectory's energy.", "known_errors": ["Against 15 barriers of small molecules on Ru, Rh, Ir and NiAl, derived from measurements (three are those of functionals that match molecular beams, one of them RPBE), the mean absolute error was 0.41 eV (46% of the mean size) in rev-vdW-DF2, 0.50 (55%) in r²SCAN+rVV10, 0.35 (39%) in optB88-vdW and 0.16 (18%) in RPBE. On average rev-vdW-DF2 put the 7 from the gas 0.56 eV (77%) too low, the 5 splittings on the surface 0.29 eV (31%) too low and the 3 recombinations 0.28 eV (22%) too high. In rev-vdW-DF2, 29 differences between them of over 0.2 eV (0.87 on average) were 58% off, and 86% had the right sign. So rev-vdW-DF2 missed our pass mark (0.2 eV and 25%, with differences under 50% off and 85% right in sign). RPBE met it. Trends between faces are barely tested. No measured case had a halogen, a precursor or a large ligand, or was on Mo or a silicide.", "A random 162 steps were searched again on PET-MAD alone, about three times as hard and from another seed. In rev-vdW-DF2 its top was over 0.1 eV lower (about 14% of a typical barrier) in 24, and that much higher in 11. Only 10 of the lower ones were converged saddles that lead to the products, and those were at most 0.5 eV lower.", "As a test of the program alone, VASP made r²SCAN+rVV10 single points on the same structures for 1099 steps of smaller fragments without spin. Its barriers differed from our DFT code's by a mean 0.004 eV (0.6% of their mean size), and by at most 0.03."], "outcome": "The top is a saddle that was converged on DFT's forces, with a negative curvature along its mode. DFT relaxations from its two sides gave the structures before and after it. Those could stop at 0.05 eV/Å, so either may be a shelf and no true minimum.", "top_above_the_reactants_eV": {"rev-vdW-DF2": 0.44, "r²SCAN+rVV10": 0.32, "optB88-vdW": 0.53, "RPBE": 0.44, "range": "0.21 eV, 49% of their mean size (0.21 eV without RPBE)"}, "reaction_energy_eV": {"rev-vdW-DF2": -0.16, "r²SCAN+rVV10": -0.29, "optB88-vdW": -0.09, "RPBE": -0.16, "range": "0.20 eV, 114% of their mean size (0.20 eV without RPBE)", "signs": "agree"}, "rates": {"about": "By transition-state theory, at kT/h over the highest in free energy of the top and the two sides, with no tunnelling, diffusion or count of equivalent paths. Where two fragments meet, a constant is per site, and is to be multiplied by both coverages. The adsorbate's atoms vibrate harmonically on a rigid slab, with imaginary modes and those under 50 cm⁻¹ raised to that, which understates the entropy of what is loosely bound.", "°C": [200, 300, 400], "forward": {"rev-vdW-DF2_zero_point_change_to_the_top_eV": -0.12, "rev-vdW-DF2_prefactor_over_the_top_at_300_°C_per_s": "9.6e+12", "log10_rate_constant_per_s": {"rev-vdW-DF2": [9.6, 10.2, 10.7], "r²SCAN+rVV10": [10.8, 11.2, 11.5], "optB88-vdW": [8.5, 9.3, 9.9], "RPBE": [9.5, 10.2, 10.7], "range": [2.3, 1.9, 1.6], "range_without_RPBE": [2.3, 1.9, 1.6]}}, "backward": {"rev-vdW-DF2_zero_point_change_to_the_top_eV": -0.03, "rev-vdW-DF2_prefactor_over_the_top_at_300_°C_per_s": "4.8e+12", "log10_rate_constant_per_s": {"rev-vdW-DF2": [6.6, 7.7, 8.4], "r²SCAN+rVV10": [6.5, 7.6, 8.3], "optB88-vdW": [6.3, 7.5, 8.3], "RPBE": [6.6, 7.6, 8.4], "range": [0.3, 0.2, 0.1], "range_without_RPBE": [0.3, 0.2, 0.1]}}}, "in_rev-vdW-DF2": {"apart": {"CHCF2*": "C to 2 Ir; C to 1 Ir", "CCF2*": "C to 3 Ir; C to 1 Ir", "H*": "H to 1 Ir"}, "along_the_path": {"before": {"eV_against_the_top_on_the_structures_mesh": -0.1, "parting_C1–H2_Å": 1.15, "bonded": "C to 3 Ir; C to 1 Ir"}, "top": {"eV_against_the_top_on_the_structures_mesh": 0.0, "parting_C1–H2_Å": 1.43, "bonded": "C to 3 Ir; H to 1 Ir; C to 1 Ir"}, "after": {"eV_against_the_top_on_the_structures_mesh": -0.47, "parting_C1–H2_Å": 2.38, "bonded": "C to 3 Ir; H to 1 Ir; C to 1 Ir"}}, "at_the_top": {"bonds_to_the_slab_Å": {"C1–Ir(s)": [1.99, 2.09, 2.13], "H2–Ir(s)": [1.69], "C3–Ir(s)": [2.1]}, "own_bonds_Å": {"C1–C3": 1.45, "C3–F4": 1.35, "C3–F5": 1.35}, "bader_charge_e": -0.42, "bader_charges_e": {"C1": -0.34, "H2": 0.05, "C3": 1.12, "F4": -0.62, "F5": -0.62}, "work_function_eV": {"clean": 5.75, "with_it": 5.75}, "d_band_centre_of_the_bonded_atoms_when_clean_eV": -2.13, "largest_move_of_a_slab_atom_Å": 0.19, "wavenumbers_cm-1": "699i 77 143 170 255 313 451 556 567 607 683 892 1085 1266 1850", "structure_Å": "C1 0.00 0.00 1.38; H2 0.04 -1.37 1.79; C3 -1.03 0.63 2.19; F4 -0.72 1.75 2.88; F5 -1.81 -0.14 2.98; Ir(s) -0.07 -1.67 0.13; Ir(s) -1.55 0.82 0.16; Ir(s) 1.32 0.78 0.10"}}, "run_times": ["a search for a fragment's poses with the learned potential PET-MAD (101 atoms): 488 s on 16 vCPUs (Intel Xeon).", "a search for a step's saddles with the learned potential PET-MAD (101 atoms): 566 s on 16 vCPUs (Intel Xeon).", "rev-vdW-DF2 search for a saddle and its ends in our DFT code, with the learned potential PET-MAD choosing the steps, 2 runs (101 atoms): 656 to 1,530 s each on 16 vCPUs (AMD EPYC, Intel Xeon).", "rev-vdW-DF2 relaxation of a slab in our DFT code (96 atoms): 58 s on 16 vCPUs (AMD EPYC).", "rev-vdW-DF2 single point on a slab in our DFT code, with a search for lower electronic states, 3 runs (96 to 101 atoms): 30 to 489 s each on 16 vCPUs (AMD EPYC).", "r²SCAN+rVV10 single point on a slab in our DFT code, with a search for lower electronic states, 2 runs (96 to 101 atoms): 206 to 234 s each on 16 vCPUs (AMD EPYC).", "optB88-vdW single point on a slab in our DFT code, with a search for lower electronic states, 2 runs (96 to 101 atoms): 52 to 81 s each on 16 vCPUs (AMD EPYC).", "RPBE single point on a slab in our DFT code, with a search for lower electronic states, 2 runs (96 to 101 atoms): 39 to 138 s each on 16 vCPUs (AMD EPYC, Intel Xeon).", "searches for saddles and their ends with a learned potential, and not DFT (101 atoms): 22 s on one shared H100.", "rev-vdW-DF2 force constants of an adsorbate by finite differences in our DFT code (101 atoms): 728 s on 16 vCPUs (AMD EPYC)."]}